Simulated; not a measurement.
{"formula": "Mn2WAl", "space_group": "P4/mmm", "property": "altermagnetism and spin splitting", "method": {"name": "r²SCAN", "program": "dft", "known_error": "Its classing of a given order agreed with a second analysis for all 137 antiferromagnets in our tests, so it is as sure as the calculated order and structure."}, "notes": ["The values leave out spin–orbit coupling.", "The remaining notes are on the crystal's structure and ground state.", "r²SCAN can give a metal moments that are too large, or that the real one lacks, and can choose the wrong order."], "caution": "The crystal's structure or ground state is in some doubt; see the notes after the results.", "values": {"is_altermagnet": false, "largest_spin_moment_within_a_sphere_μB": 2.66, "best_other_order_less_best_altermagnet_meV_per_magnetic_atom": -152}, "structure": {"cell": {"a": 4.201, "c": 3.079}, "sites": [["Mn", "2e", 0, 0.5, 0.5], ["W", "1a", 0, 0, 0], ["Al", "1c", 0.5, 0.5, 0]], "relaxed_in": "r²SCAN", "starting_structure": "a calculated one from the Open Quantum Materials Database"}, "ground_state": {"method": "r²SCAN", "program": "dft", "energy_above_hull_meV_per_atom": 113, "magnetic_order": "antiferromagnetic"}, "notes_on_the_results": {"notes": ["In the calculated order, spins are parallel out to 2.97 Å, and opposed in all of the Mn–Mn pairs at 3.08 Å and in none at 4.20 Å. The real crystal's pattern can be another.", "It isn't an altermagnet, since a translation takes one spin's atoms to the other's, which makes the two spins' bands the same at every k-point. Of the orders that were searched, the best altermagnet lies 152 meV per Mn higher. That compares the best order of each sort on the structure and k-points of the search's rougher runs, and so leaves out what each gains by relaxing.", "The remaining notes are on the crystal's structure and ground state.", "Another structure of this formula, one from the Materials Project in space group Fm-3m, lies 19 meV per atom below the crystal."]}}